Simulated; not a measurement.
{"formula": "YSc2MgO", "space_group": "P4/mmm", "property": "relaxed structure and formation energy", "method": {"name": "r²SCAN", "program": "dft", "known_error": "On compounds other than oxides and halides in our tests, it missed measured formation enthalpies by 0.06 eV per atom and volumes by 1.6% on average. Its competing phases and elements may have used any of our builds. Put on one zero, their energies agreed within 0.13 meV per atom in nine of ten, but about one magnetic run in fifty ended in another state."}, "notes": ["A learned potential took the relaxation's first steps, and DFT finished it. No distortion of lower symmetry was looked for, except any that an order of spins or orbitals brings, so the crystal may be unstable against one.", "The hull is built from a list of measured and predicted phases of these elements, in the same method. Most of those were relaxed by a learned potential and then loosely by DFT, which in a few left the potential's cell as it was.", "In our tests the cohesive energies of 22 transition metals missed by 0.4 eV per atom on average, and a compound carries its elements' errors in proportion.", "The states at the Fermi level are averaged over about 0.1 eV.", "Our list of phases has no other structure of this formula, so none was compared."], "structure": {"cell": {"a": 4.52, "c": 4.777}, "sites": [["Y", "1a", 0, 0, 0], ["Sc", "2e", 0, 0.5, 0.5], ["Mg", "1c", 0.5, 0.5, 0], ["O", "1b", 0, 0, 0.5]], "relaxed_in": "r²SCAN", "before_relaxation": {"source": "a calculated one from the Alexandria database", "space_group": "P4/mmm", "cell": {"a": 4.536, "c": 4.805}, "sites": [["Y", "1a", 0, 0, 0], ["Sc", "2e", 0, 0.5, 0.5], ["Mg", "1c", 0.5, 0.5, 0], ["O", "1b", 0, 0, 0.5]]}}, "values": {"formation_energy_eV_per_atom": -1.297, "energy_above_hull_meV_per_atom": 35, "cohesive_energy_eV_per_atom": 4.64, "band_gap_eV": 0.0, "states_at_fermi_level_per_eV_per_atom": 0.55, "unenhanced_sommerfeld_coefficient_mJ_per_K2_per_mol_of_atoms": 1.31, "density_g_per_cm3": 3.73, "volume_Å3_per_atom": 19.52, "magnetic_order": "none", "dimensions_of_bonding": 3, "is_polar": false, "nearest_neighbours_Å": {"Sc–O": 2.26, "Y–O": 2.39, "Y–Mg": 3.2}, "neighbours": {"Y": "2 O at 2.39 Å (180° apart), 4 Mg at 3.20 Å and 8 Sc at 3.29 Å", "Sc": "2 O at 2.26 Å (180° apart), 4 Sc at 3.20 Å, 4 Y at 3.29 Å and 4 Mg at 3.29 Å", "Mg": "4 Y at 3.20 Å and 8 Sc at 3.29 Å [cuboctahedron]", "O": "4 Sc at 2.26 Å and 2 Y at 2.39 Å [OSc₄Y₂ octahedron]"}, "lowest_mixture_of_other_formulas": [{"formula": "Sc3MgO", "space_group": "Pm-3m", "share_of_atoms": 0.333, "formation_energy_eV_per_atom": -1.324, "structure_is_from": "OQMD"}, {"formula": "YMg", "space_group": "Pm-3m", "share_of_atoms": 0.267, "formation_energy_eV_per_atom": -0.112, "structure_is_from": "the Materials Project"}, {"formula": "Y3ScO6", "space_group": "R-3", "share_of_atoms": 0.222, "formation_energy_eV_per_atom": -3.873, "structure_is_by_analogy": true}, {"formula": "Sc", "share_of_atoms": 0.178}], "energy_above_that_mixture_meV_per_atom": 35}, "notes_on_the_results": {"notes": ["The formation energy is relative to hcp Y (ferromagnetic in r²SCAN, unlike the real metal; the moments lower that metal by about 40 meV per Y atom), hcp Sc (ferromagnetic in r²SCAN, unlike the real metal; the moments lower that metal by about 40 meV per Sc atom), hcp Mg and O₂ molecules.", "No lower state came from starting with parallel or opposed spins."]}, "run_times": {"relaxation_and_ground_state": ["The learned potential PET-MAD, first guess at the structure, which DFT may not use (5 atoms): 14 s on 4 vCPUs (AMD EPYC).", "r²SCAN single point, 13 runs: from 6 s (5 atoms, 320 k-points, light settings) to 21 s (10 atoms, 160 k-points, spin-polarised, light settings) on 4 vCPUs (AMD EPYC), summing to 2.5 min.", "r²SCAN relaxation (5 atoms, 360 k-points, 5 steps): 12 s on 4 vCPUs (AMD EPYC).", "r²SCAN single point with band energies (5 atoms, 432 k-points, bands at 228 k-points): 13 s on 4 vCPUs (AMD EPYC).", "Together these used 13 vCPU-minutes."]}}